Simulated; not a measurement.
{"series": "A molecule breaks one of its bonds on a bare surface (the surface: bare RuO₂(110))", "what_changes": "the etchant", "about": "These values are gathered from the members' own records, and the series may have further members that aren't given here. A pair of members is compared in the methods that have both. The methods disagree on it if two put it in opposite orders, each by more than any stated margin, and it's otherwise too close to tell if one is within that margin. Signs are counted likewise. A percentage is null where the mean size is within the margin. Agreement between methods doesn't show that they're right.", "quantities": [{"quantity": "the barrier from the lowest earlier minimum on the surface to the saddle, in eV", "methods_and_checks": ["Plane-wave PAW DFT on slabs in the DFT code, with no zero-point terms. A learned potential proposed the structures, r²SCAN+rVV10 converged them, and any other method is a single point on those. This sort of step hasn't been checked against measurements. Where 17 saddles from the same search were set against experiments, mostly for small molecules on silicon and metals, r²SCAN+rVV10's energy from the gas was off by 0.38 eV on average (70% of their mean size), and too low in 16. In a related check of 14 measured bonds of H, O, Cl and I atoms to metals, r²SCAN+rVV10 overbound by a mean 12% (28% in the four with a halogen), where RPBE erred by 5%. The methods' agreement is therefore also counted without them."], "members": [{"member": "CCl₄", "note": "Its own record lists a doubt. Its path leads to CCl₃ (on 1 Ru) + Cl (on 1 Ru), in a form 2.83 eV above the lowest product found in r²SCAN+rVV10 (one with other fragments). The barrier to that one wasn't calculated.", "r²SCAN+rVV10": 0.3, "rev-vdW-DF2": 0.28, "RPBE": 0.22}, {"member": "CF₄", "note": "Its own record lists a doubt. Its path leads to CF₃ (on 1 Ru) + F (on 1 Ru), in a form 2.98 eV above the lowest product found in r²SCAN+rVV10. The barrier to that one wasn't calculated.", "r²SCAN+rVV10": 1.55, "rev-vdW-DF2": 1.45, "RPBE": 1.61}, {"member": "CHF₃", "note": "Its own record lists a doubt.", "r²SCAN+rVV10": 1.65, "rev-vdW-DF2": 1.49, "RPBE": 1.66}, {"member": "CH₃Cl", "note": "Its own record lists a doubt. Its path leads to CH₃ (on 1 Ru) + Cl (on 1 Ru), in a form 1.03 eV above the lowest product found in r²SCAN+rVV10. The barrier to that one wasn't calculated.", "r²SCAN+rVV10": 1.34, "rev-vdW-DF2": 1.15, "RPBE": 1.46}, {"member": "CH₃F", "note": "Its own record lists a doubt. Its path leads to CH₃ (on 1 Ru) + F (on 1 Ru), in a form 1.01 eV above the lowest product found in r²SCAN+rVV10. The barrier to that one wasn't calculated.", "r²SCAN+rVV10": 1.41, "rev-vdW-DF2": 1.4, "RPBE": 1.42}, {"member": "ClF₃", "note": "A path with no barrier was found."}, {"member": "Cl₂", "note": "A path with no barrier was found."}, {"member": "NF₃", "note": "Its own record lists a doubt.", "r²SCAN+rVV10": 0.22, "rev-vdW-DF2": 0.07, "RPBE": 0.2}, {"member": "SF₆", "note": "Its own record lists a doubt.", "r²SCAN+rVV10": 0.3, "rev-vdW-DF2": 0.03, "RPBE": 0.22}, {"member": "XeF₂", "note": "A path with no barrier was found."}], "agreement": {"margin": 0.03, "rev-vdW-DF2 against r²SCAN+rVV10": {"on_each_member's_sign": {"agree": 6, "disagree": 0, "too_close_to_tell": 1}, "on_each_pair's_order": {"agree": 19, "disagree": 1, "too_close_to_tell": 1}, "mean_difference": -0.129, "mean_absolute_difference_as_percent_of_the_mean_size": 13.3, "mean_absolute_difference_in_changes_between_members_as_percent_of_their_mean_size": 14.9}, "RPBE against r²SCAN+rVV10": {"on_each_member's_sign": {"agree": 7, "disagree": 0}, "on_each_pair's_order": {"agree": 17, "disagree": 1, "too_close_to_tell": 3}, "mean_difference": 0.00286, "mean_absolute_difference_as_percent_of_the_mean_size": 5.6, "mean_absolute_difference_in_changes_between_members_as_percent_of_their_mean_size": 11.5}}}, {"quantity": "the largest rise on the whole way from the reactants to the products, any desorption included, in eV", "methods_and_checks": ["Plane-wave PAW DFT on slabs in the DFT code, with no zero-point terms. A learned potential proposed the structures, r²SCAN+rVV10 converged them, and any other method is a single point on those. This sort of step hasn't been checked against measurements. Where 17 saddles from the same search were set against experiments, mostly for small molecules on silicon and metals, r²SCAN+rVV10's energy from the gas was off by 0.38 eV on average (70% of their mean size), and too low in 16. In a related check of 14 measured bonds of H, O, Cl and I atoms to metals, r²SCAN+rVV10 overbound by a mean 12% (28% in the four with a halogen), where RPBE erred by 5%. The methods' agreement is therefore also counted without them."], "members": [{"member": "CCl₄", "note": "Its own record lists a doubt. Its path leads to CCl₃ (on 1 Ru) + Cl (on 1 Ru), in a form 2.83 eV above the lowest product found in r²SCAN+rVV10 (one with other fragments). The barrier to that one wasn't calculated.", "r²SCAN+rVV10": 0.3, "rev-vdW-DF2": 0.34, "RPBE": 0.47}, {"member": "CF₄", "note": "Its own record lists a doubt. Its path leads to CF₃ (on 1 Ru) + F (on 1 Ru), in a form 2.98 eV above the lowest product found in r²SCAN+rVV10. The barrier to that one wasn't calculated.", "r²SCAN+rVV10": 1.55, "rev-vdW-DF2": 1.47, "RPBE": 1.91}, {"member": "CHF₃", "note": "Its own record lists a doubt.", "r²SCAN+rVV10": 1.65, "rev-vdW-DF2": 1.49, "RPBE": 1.84}, {"member": "CH₃Cl", "note": "Its own record lists a doubt. Its path leads to CH₃ (on 1 Ru) + Cl (on 1 Ru), in a form 1.03 eV above the lowest product found in r²SCAN+rVV10. The barrier to that one wasn't calculated.", "r²SCAN+rVV10": 1.34, "rev-vdW-DF2": 1.15, "RPBE": 1.46}, {"member": "CH₃F", "note": "Its own record lists a doubt. Its path leads to CH₃ (on 1 Ru) + F (on 1 Ru), in a form 1.01 eV above the lowest product found in r²SCAN+rVV10. The barrier to that one wasn't calculated.", "r²SCAN+rVV10": 1.41, "rev-vdW-DF2": 1.4, "RPBE": 1.42}, {"member": "ClF₃", "note": "No saddle was found. Its own record lists a doubt.", "r²SCAN+rVV10": 0.0}, {"member": "Cl₂", "note": "No saddle was found. Its own record lists a doubt.", "r²SCAN+rVV10": 0.0}, {"member": "NF₃", "note": "Its own record lists a doubt.", "r²SCAN+rVV10": 0.22, "rev-vdW-DF2": 0.07, "RPBE": 0.32}, {"member": "SF₆", "note": "Its own record lists a doubt.", "r²SCAN+rVV10": 0.3, "rev-vdW-DF2": 0.03, "RPBE": 0.59}, {"member": "XeF₂", "note": "No saddle was found. Its own record lists a doubt.", "r²SCAN+rVV10": 0.0}], "agreement": {"margin": 0.03, "rev-vdW-DF2 against r²SCAN+rVV10": {"on_each_member's_sign": {"agree": 6, "disagree": 0, "too_close_to_tell": 1}, "on_each_pair's_order": {"agree": 18, "disagree": 1, "too_close_to_tell": 2}, "mean_difference": -0.117, "mean_absolute_difference_as_percent_of_the_mean_size": 13.3, "mean_absolute_difference_in_changes_between_members_as_percent_of_their_mean_size": 17.3}, "RPBE against r²SCAN+rVV10": {"on_each_member's_sign": {"agree": 7, "disagree": 0}, "on_each_pair's_order": {"agree": 18, "disagree": 2, "too_close_to_tell": 1}, "mean_difference": 0.177, "mean_absolute_difference_as_percent_of_the_mean_size": 18.3, "mean_absolute_difference_in_changes_between_members_as_percent_of_their_mean_size": 19.0}}}, {"quantity": "the saddle's energy from the gas, in eV", "methods_and_checks": ["Plane-wave PAW DFT on slabs in the DFT code, with no zero-point terms. A learned potential proposed the structures, r²SCAN+rVV10 converged them, and any other method is a single point on those. This sort of step hasn't been checked against measurements. Where 17 saddles from the same search were set against experiments, mostly for small molecules on silicon and metals, r²SCAN+rVV10's energy from the gas was off by 0.38 eV on average (70% of their mean size), and too low in 16. In a related check of 14 measured bonds of H, O, Cl and I atoms to metals, r²SCAN+rVV10 overbound by a mean 12% (28% in the four with a halogen), where RPBE erred by 5%. The methods' agreement is therefore also counted without them."], "members": [{"member": "CCl₄", "note": "Its own record lists a doubt. Its path leads to CCl₃ (on 1 Ru) + Cl (on 1 Ru), in a form 2.83 eV above the lowest product found in r²SCAN+rVV10 (one with other fragments). The barrier to that one wasn't calculated.", "r²SCAN+rVV10": -0.9, "rev-vdW-DF2": -0.82, "RPBE": 0.47}, {"member": "CF₄", "note": "Its own record lists a doubt. Its path leads to CF₃ (on 1 Ru) + F (on 1 Ru), in a form 2.98 eV above the lowest product found in r²SCAN+rVV10. The barrier to that one wasn't calculated.", "r²SCAN+rVV10": 1.03, "rev-vdW-DF2": 1.11, "RPBE": 1.91}, {"member": "CHF₃", "note": "Its own record lists a doubt.", "r²SCAN+rVV10": 0.84, "rev-vdW-DF2": 0.9, "RPBE": 1.84}, {"member": "CH₃Cl", "note": "Its own record lists a doubt. Its path leads to CH₃ (on 1 Ru) + Cl (on 1 Ru), in a form 1.03 eV above the lowest product found in r²SCAN+rVV10. The barrier to that one wasn't calculated.", "r²SCAN+rVV10": 0.22, "rev-vdW-DF2": 0.14, "RPBE": 1.3}, {"member": "CH₃F", "note": "Its own record lists a doubt. Its path leads to CH₃ (on 1 Ru) + F (on 1 Ru), in a form 1.01 eV above the lowest product found in r²SCAN+rVV10. The barrier to that one wasn't calculated.", "r²SCAN+rVV10": 0.48, "rev-vdW-DF2": 0.65, "RPBE": 1.31}, {"member": "ClF₃", "note": "A path with no barrier was found."}, {"member": "Cl₂", "note": "A path with no barrier was found."}, {"member": "NF₃", "note": "Its own record lists a doubt.", "r²SCAN+rVV10": -0.6, "rev-vdW-DF2": -0.63, "RPBE": 0.32}, {"member": "SF₆", "note": "Its own record lists a doubt.", "r²SCAN+rVV10": -0.29, "rev-vdW-DF2": -0.35, "RPBE": 0.59}, {"member": "XeF₂", "note": "A path with no barrier was found."}], "agreement": {"margin": 0.03, "rev-vdW-DF2 against r²SCAN+rVV10": {"on_each_member's_sign": {"agree": 7, "disagree": 0}, "on_each_pair's_order": {"agree": 21, "disagree": 0}, "mean_difference": 0.0314, "mean_absolute_difference_as_percent_of_the_mean_size": 12.8, "mean_absolute_difference_in_changes_between_members_as_percent_of_their_mean_size": 12.1}, "RPBE against r²SCAN+rVV10": {"on_each_member's_sign": {"agree": 4, "disagree": 3}, "on_each_pair's_order": {"agree": 19, "disagree": 1, "too_close_to_tell": 1}, "mean_difference": 0.994, "mean_absolute_difference_as_percent_of_the_mean_size": 159.6, "mean_absolute_difference_in_changes_between_members_as_percent_of_their_mean_size": 22.7}}}, {"quantity": "the adsorption energy, in eV", "methods_and_checks": ["Plane-wave PAW DFT on slabs in the DFT code, with no zero-point terms. A learned potential proposed the structures, r²SCAN+rVV10 converged them, and any other method is a single point on those. This sort of step hasn't been checked against measurements. Where 17 saddles from the same search were set against experiments, mostly for small molecules on silicon and metals, r²SCAN+rVV10's energy from the gas was off by 0.38 eV on average (70% of their mean size), and too low in 16. In a related check of 14 measured bonds of H, O, Cl and I atoms to metals, r²SCAN+rVV10 overbound by a mean 12% (28% in the four with a halogen), where RPBE erred by 5%. The methods' agreement is therefore also counted without them."], "members": [{"member": "CCl₄", "note": "Its own record lists a doubt. ", "r²SCAN+rVV10": -1.2, "rev-vdW-DF2": -1.1, "RPBE": 0.25}, {"member": "CF₄", "note": "Its own record lists a doubt. ", "r²SCAN+rVV10": -0.52, "rev-vdW-DF2": -0.34, "RPBE": 0.3}, {"member": "CHF₃", "note": "Its own record lists a doubt.", "r²SCAN+rVV10": -0.8, "rev-vdW-DF2": -0.59, "RPBE": 0.18}, {"member": "CH₃Cl", "note": "Its own record lists a doubt.", "r²SCAN+rVV10": -1.11, "rev-vdW-DF2": -1.0, "RPBE": -0.15}, {"member": "CH₃F", "note": "Its own record lists a doubt.", "r²SCAN+rVV10": -0.93, "rev-vdW-DF2": -0.75, "RPBE": -0.11}, {"member": "NF₃", "note": "Its own record lists a doubt.", "r²SCAN+rVV10": -0.82, "rev-vdW-DF2": -0.7, "RPBE": 0.11}, {"member": "SF₆", "note": "Its own record lists a doubt.", "r²SCAN+rVV10": -0.59, "rev-vdW-DF2": -0.39, "RPBE": 0.37}], "agreement": {"margin": 0.03, "rev-vdW-DF2 against r²SCAN+rVV10": {"on_each_member's_sign": {"agree": 7, "disagree": 0}, "on_each_pair's_order": {"agree": 20, "disagree": 0, "too_close_to_tell": 1}, "mean_difference": 0.157, "mean_absolute_difference_as_percent_of_the_mean_size": 18.4, "mean_absolute_difference_in_changes_between_members_as_percent_of_their_mean_size": 17.8}, "RPBE against r²SCAN+rVV10": {"on_each_member's_sign": {"agree": 2, "disagree": 5}, "on_each_pair's_order": {"agree": 15, "disagree": 5, "too_close_to_tell": 1}, "mean_difference": 0.989, "mean_absolute_difference_as_percent_of_the_mean_size": 115.9, "mean_absolute_difference_in_changes_between_members_as_percent_of_their_mean_size": 69.8}}}, {"quantity": "the reaction energy, in eV", "methods_and_checks": ["Plane-wave PAW DFT on slabs in the DFT code, with no zero-point terms. A learned potential proposed the structures, r²SCAN+rVV10 converged them, and any other method is a single point on those. This sort of step hasn't been checked against measurements. Where 17 saddles from the same search were set against experiments, mostly for small molecules on silicon and metals, r²SCAN+rVV10's energy from the gas was off by 0.38 eV on average (70% of their mean size), and too low in 16. In a related check of 14 measured bonds of H, O, Cl and I atoms to metals, r²SCAN+rVV10 overbound by a mean 12% (28% in the four with a halogen), where RPBE erred by 5%. The methods' agreement is therefore also counted without them. A member's note names its product. In a plain one just one of the gas's bonds has parted, no halogen has taken the site of one of the surface's anions, and no two of those have bonded. A product that has reacted further can lie far lower, and so doesn't compare with plain ones."], "members": [{"member": "CCl₄", "note": "Its own record lists a doubt. The value isn't for a plain product, since two of the gas's bonds have parted. Its path ends as CCl₃ (on 1 Ru) + Cl (on 1 Ru), where the CCl₃ is held only through its Cl, with no bond from its C to the surface. It's to the lowest product found, which has other fragments than the path's end. The path's own is -0.94 eV in r²SCAN+rVV10. The lowest product found in which two of the gas's bonds have parted is CCl₂ (on 1 O) + 2 Cl (each on 1 Ru). The lowest product found with just one bond parted gives -1.65 eV in r²SCAN+rVV10, but has a poor site or pose, and from a better one its fragments parted further as DFT relaxed them.", "r²SCAN+rVV10": -3.77, "rev-vdW-DF2": -3.42, "RPBE": -2.0}, {"member": "CF₄", "note": "Its own record lists a doubt. Its path ends as CF₃ (on 1 Ru) + F (on 1 Ru), where the CF₃ is held only through its F, with no bond from its C to the surface. It's to the lowest product found, which is at another bond or site than the path. The path's own is +0.94 eV in r²SCAN+rVV10. The lowest product found with no other bond of the gas parted is CF₃ (on 1 O and 1 Ru) + F (on 1 Ru).", "r²SCAN+rVV10": -2.04, "rev-vdW-DF2": -1.68, "RPBE": -0.74}, {"member": "CHF₃", "note": "Its own record lists a doubt. Its path ends as CHF₂ (on 1 O and 1 Ru) + F (on 1 Ru). It's to the lowest product found, which is at another bond or site than the path. The path's own is -2.09 eV in r²SCAN+rVV10. The lowest product found with no other bond of the gas parted is another form of CHF₂ (on 1 O and 1 Ru) + F (on 1 Ru).", "r²SCAN+rVV10": -2.13, "rev-vdW-DF2": -1.77, "RPBE": -0.84}, {"member": "CH₃Cl", "note": "Its own record lists a doubt. Its path ends as CH₃ (on 1 Ru) + Cl (on 1 Ru). It's to the lowest product found, which is at another bond or site than the path. The path's own is -1.00 eV in r²SCAN+rVV10. The lowest product found with no other bond of the gas parted is CH₃ (on 1 O) + Cl (on 1 Ru).", "r²SCAN+rVV10": -2.04, "rev-vdW-DF2": -1.85, "RPBE": -0.95}, {"member": "CH₃F", "note": "Its own record lists a doubt. Its path ends as CH₃ (on 1 Ru) + F (on 1 Ru). It's to the lowest product found, which is at another bond or site than the path. The path's own is -0.97 eV in r²SCAN+rVV10. The lowest product found with no other bond of the gas parted is CH₃ (on 1 O) + F (on 1 Ru).", "r²SCAN+rVV10": -1.98, "rev-vdW-DF2": -1.72, "RPBE": -1.01}, {"member": "ClF₃", "note": "Its own record lists a doubt. The value isn't for a plain product, since two of the gas's bonds have parted. A separate search gave no usable product with just one of the gas's bonds parted. Its path ends as ClF (near the surface, with no covalent bond to it) + 2 F (each on 1 Ru). It's to the lowest product found, which is at another bond or site than the path. The path's own is -4.69 eV in r²SCAN+rVV10. The lowest product found with the same fragments as the path's end is ClF (on 1 Ru) + 2 F (each on 1 Ru). DFT also met a lower product, in which more of the gas's bonds have parted, for a reaction energy of -8.32 eV in r²SCAN+rVV10.", "r²SCAN+rVV10": -5.5, "rev-vdW-DF2": -5.09, "RPBE": -3.93}, {"member": "Cl₂", "note": "Its own record lists a doubt. Its path ends as 2 Cl (each on 1 Ru). It's to the lowest product found, which is at another bond or site than the path. The path's own is -3.17 eV in r²SCAN+rVV10. The lowest product found is another form of 2 Cl (each on 1 Ru).", "r²SCAN+rVV10": -3.27, "rev-vdW-DF2": -3.13, "RPBE": -2.22}, {"member": "NF₃", "note": "Its own record lists a doubt. Its path ends as F (on 1 Ru) + NF₂ (on 1 Ru). It's to the lowest product found, which is at another bond or site than the path. The path's own is -2.82 eV in r²SCAN+rVV10. The lowest product found with no other bond of the gas parted is another form of F (on 1 Ru) + NF₂ (on 1 Ru).", "r²SCAN+rVV10": -2.92, "rev-vdW-DF2": -2.74, "RPBE": -1.82}, {"member": "SF₆", "note": "Its own record lists a doubt. Its path ends as 2 F (each on 1 Ru) + SF₄ (near the surface, with no covalent bond to it). It's to the lowest product found, which is at another bond or site than the path. The path's own is -1.71 eV in r²SCAN+rVV10. r²SCAN+rVV10 chose that product, and in rev-vdW-DF2 and RPBE the record's other one is lower. The lowest product found with no other bond of the gas parted is F (on 1 Ru) + SF₅ (on 1 O and 1 Ru).", "r²SCAN+rVV10": -1.93, "rev-vdW-DF2": -1.57, "RPBE": -0.44}, {"member": "XeF₂", "note": "Its own record lists a doubt. Its path ends as 2 F (each on 1 Ru) + Xe (near the surface, with no covalent bond to it). That has reacted further, for -5.45 eV in r²SCAN+rVV10, and the value is to the lowest product found that hasn't. The lowest product found with no other bond of the gas parted is F (on 1 Ru) + XeF (on 1 Ru by its Xe, 2.9 Å away).", "r²SCAN+rVV10": -2.03, "rev-vdW-DF2": -1.86, "RPBE": -1.09}], "agreement": {"margin": 0.03, "rev-vdW-DF2 against r²SCAN+rVV10": {"on_each_member's_sign": {"agree": 10, "disagree": 0}, "on_each_pair's_order": {"agree": 39, "disagree": 3, "too_close_to_tell": 3}, "mean_difference": 0.278, "mean_absolute_difference_as_percent_of_the_mean_size": 10.1, "mean_absolute_difference_in_changes_between_members_as_percent_of_their_mean_size": 9.8}, "RPBE against r²SCAN+rVV10": {"on_each_member's_sign": {"agree": 10, "disagree": 0}, "on_each_pair's_order": {"agree": 36, "disagree": 6, "too_close_to_tell": 3}, "mean_difference": 1.26, "mean_absolute_difference_as_percent_of_the_mean_size": 45.5, "mean_absolute_difference_in_changes_between_members_as_percent_of_their_mean_size": 27.4}}}]}